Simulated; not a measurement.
{"formula": "CsEuI2Cl", "space_group": "P4/mbm", "property": "refractive index and optical absorption", "method": {"name": "r²SCAN+rVV10 by independent particles, moved to HSE06's gap, without excitons, local fields, phonons or spin–orbit coupling", "program": "dft", "known_error": "We have no test on magnets, and in our tests on 54 other crystals with direct gaps over 1.2 eV, it missed the refractive index measured below the gap by 3% on average."}, "notes": ["Spin–orbit coupling, which is left out, narrows the band gap by an estimated 0.18 eV, and may move the onsets by as much.", "The onsets share the error of HSE06's gap. In our tests on three rock-salt chalcogenides of divalent europium, HSE06's gap was 1 to 1.5 eV narrower than the measured one, and we have no test on its other compounds.", "The remaining notes are on the crystal's structure and ground state.", "r²SCAN can make the volume of a compound of divalent Eu 5% too small.", "r²SCAN puts europium's filled 4f states too high, so the real gap may be much wider than r²SCAN's.", "With spin–orbit coupling a gap in r²SCAN+rVV10 is usually too narrow, so it needn't be nearer the real one than the gap without.", "r²SCAN+rVV10 can choose the wrong magnetic order, or give one to a crystal that really has none."], "caution": "Some of these results are doubtful; see the notes after them.", "values": {"refractive_index_at_long_wavelengths": 1.73, "electronic_permittivity": 2.99, "refractive_index_at_589_nm": 1.77, "refractive_index_at_589_nm_by_polarisation": {"across c": 1.78, "along c": 1.74}, "birefringence_at_long_wavelengths": 0.035, "birefringence_at_589_nm": 0.039, "abbe_number": 24, "onset_of_direct_absorption_at_1_per_μm_eV": 3.38, "onset_above_band_gap_eV": 0.19, "onset_of_direct_absorption_at_10_per_μm_eV": 3.88, "direct_absorption_at_589_nm_per_μm": 0, "efficiency_of_an_ideal_solar_cell_0.5_μm_thick_by_direct_absorption_percent": 1.7}, "structure": {"cell": {"a": 8.977, "c": 5.534}, "sites": [["Cs", "2c", 0, 0.5, 0.5], ["Eu", "2a", 0, 0, 0], ["I", "4g", 0.235, 0.735, 0], ["Cl", "2b", 0, 0, 0.5]], "relaxed_in": "r²SCAN+rVV10", "starting_structure": "a calculated one, made by putting other elements into a structure from the Materials Project or the Crystallography Open Database and relaxing it with the learned potential PET-OMat"}, "ground_state": {"method": "r²SCAN+rVV10", "program": "dft", "energy_above_hull_meV_per_atom": 71, "magnetic_order": "antiferromagnetic", "kind_of_order_is_decided_in_this_method": false}, "notes_on_the_results": {"notes": ["Every transition is moved up by 2.05 eV, which makes the least direct gap 3.20 eV, as in HSE06. That is also its band gap, to within 0.02 eV.", "The transition across r²SCAN+rVV10's least direct gap, at Γ, is forbidden or nearly so: its Kane energy 2|p|²/m is under 0.01 eV. No transition at that point up to 3.0 eV higher has a mean Kane energy of 1 eV.", "Some polarisation reaches 1 per μm at 3.36 eV, and at 3.68 eV all of them do, a spread of 0.32 eV. By axis, it is first reached at 3.36 eV across c and 3.68 eV along c.", "Up to 10 eV, the mean ε₂, smoothed by 0.1 eV, has peaks of 0.98 at 4.0 eV, 0.44 at 5.1 eV and 5.3 at 8.8 eV.", "Sunlight (AM1.5G) offers 1.1 mA/cm² above the band gap of 3.19 eV, of which a film 500 nm thick on a mirror, with no reflection at its front, absorbs 0.6. With only the radiative loss of a perfect absorber with that gap, a film's efficiency would be 1.7%. That is as uncertain as the absorption near the edge.", "The shift exceeds the gap that it corrects, so the strength of the absorption near the edge is uncertain. Where that absorption is strong, the index is uncertain too, even at long wavelengths. In a magnet one shift for all transitions is crude, and those within an ion's own shell, which colour many such crystals, are missing. If p, d or f levels of I form a band edge, spin–orbit coupling mixes them, which can brighten a weak or forbidden transition, though not one that parity forbids, and can shrink the spread between polarisations. r²SCAN+rVV10 misplaces the f levels of Eu, so the transitions from or to them are unreliable.", "The remaining notes are on the crystal's structure and ground state.", "The magnetic order is undecided, since the lowest states are too close to rank with confidence.", "The gap depends on the order: in r²SCAN+rVV10 and on the same k-points, another state, with a net moment of 7.0 μB per formula unit, has a gap that is 0.24 eV narrower."]}, "run_times": {"this_property": ["HSE06 single point with band energies (10 atoms, 16 k-points, bands at 1 k-point, spin-polarised): 30 s on 16 vCPUs (Intel Xeon).", "r²SCAN+rVV10 single point with independent-particle optics (10 atoms, 90 k-points, 45-point k-mesh for the optics, 165 bands, k·p interpolation between the k-points, spin-polarised): 55 s on 16 vCPUs (Intel Xeon).", "r²SCAN+rVV10 single point with independent-particle optics (10 atoms, 90 k-points, 1 k-point for the optics, 43 empty bands, spin-polarised): 45 s on 16 vCPUs (Intel Xeon).", "Together these used 35 vCPU-minutes."]}}